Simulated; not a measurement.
{"formula": "Ag6NbCl12", "space_group": "R-3", "property": "Bader charges", "method": {"name": "r²SCAN+rVV10, with Bader's analysis of the density", "program": "our DFT code", "known_error": "In our tests on over 100 crystals, our DFT code's and VASP's mean charges of an element differed by 0.01 e in the median, and by about 0.3 e at most, in perchlorates, where our DFT code's match a calculation with all the electrons."}, "notes": ["A Bader charge is not an oxidation state: in a salt it's usually smaller, and in an alloy it also counts how the atoms share the space.", "Our own script averages the atoms' charges, and gives any maximum of the density on a bond between two like atoms of a non-metal or metalloid to those atoms.", "Electrons between the atoms, as in an electride, count as an atom's unless the density has a maximum there."], "caution": "The crystal's structure or ground state is in some doubt; see the notes after the results.", "values": {"mean_charges_e": {"Ag": 0.69, "Nb": 2.39, "Cl": -0.54}, "mean_basin_volumes_Å3": {"Ag": 19.3, "Nb": 11.0, "Cl": 26.4}}, "structure": {"cell": {"a": 11.546, "c": 11.536}, "sites": [["Ag", "18f", 0.0167, 0.2495, 0.6261], ["Nb", "3a", 0, 0, 0], ["Cl", "18f", 0.0046, 0.2076, 0.3837], ["Cl", "18f", 0.0257, 0.1785, 0.8811]], "relaxed_in": "r²SCAN+rVV10", "starting_structure": "a calculated one from the Alexandria database"}, "ground_state": {"method": "r²SCAN+rVV10", "program": "our DFT code", "energy_above_hull_meV_per_atom": 30, "magnetic_order": "none"}, "notes_on_the_results": {"notes": ["The remaining notes are on the crystal's structure and ground state.", "The ground state's Fermi level lies about 0.3 eV below a gap of about 0.9 eV, with 1 hole between them for every 19 atoms.", "By the formula's charges, there are holes on its Ag or its anions, which r²SCAN+rVV10 may spread too far. So the real crystal may have moments or a gap, as most other salts with such holes do in our calculations."]}, "run_times": {"this_property": ["Our DFT code, r²SCAN+rVV10 single point with Bader charges (19 atoms, 250 k-points): 35 s on 16 vCPUs (Intel Xeon)."]}}